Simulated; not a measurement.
{"formula": "Ba5P4", "space_group": "Pnma", "property": "Bader charges", "method": {"name": "r²SCAN+rVV10, with Bader's analysis of the density", "program": "our DFT code", "known_error": "In our tests on over 100 crystals, our DFT code's and VASP's mean charges of an element differed by 0.01 e in the median, and by about 0.3 e at most, in perchlorates, where our DFT code's match a calculation with all the electrons."}, "notes": ["Sites are numbered by element in the order of the structure's list, and are given only where an element's atoms differ by 0.05 e or more.", "A Bader charge is not an oxidation state: in a salt it's usually smaller, and in an alloy it also counts how the atoms share the space.", "Our own script averages the atoms' charges, and gives any maximum of the density on a bond between two like atoms of a non-metal or metalloid to those atoms.", "The remaining notes are on the crystal's structure and ground state.", "The gap in r²SCAN+rVV10 is typically 20 to 30% too narrow, by our tests."], "structure": {"cell": {"a": 8.346, "b": 16.501, "c": 8.432}, "sites": [["Ba", "4c", 0.2398, 0.25, 0.0075], ["Ba", "8d", 0.0618, 0.1012, 0.6721], ["Ba", "8d", 0.0991, 0.6041, 0.844], ["P", "4c", 0.1366, 0.25, 0.4154], ["P", "4c", 0.332, 0.25, 0.6071], ["P", "8d", 0.2416, 0.0521, 0.0139]], "relaxed_in": "r²SCAN+rVV10", "starting_structure": "a measured one from the Crystallography Open Database"}, "values": {"mean_charges_e": {"Ba": 1.27, "P": -1.59}, "charges_of_unlike_sites_e": {"P1": -1.32, "P2": -1.32, "P3": -1.86}, "mean_basin_volumes_Å3": {"Ba": 28.6, "P": 36.8}}, "ground_state": {"method": "r²SCAN+rVV10", "program": "our DFT code", "energy_above_hull_meV_per_atom": 0, "magnetic_order": "none"}, "run_times": {"this_property": ["Our DFT code, r²SCAN+rVV10 single point with Bader charges (36 atoms, 48 k-points): 45 s on 16 vCPUs (AMD EPYC)."]}}